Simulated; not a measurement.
{"material": "amorphous HfO₂", "defect": "Ru in place of Hf", "method": "These results are calculated by density functional theory, in the hybrid HSE06 unless a key names another functional. The film is modelled by 6 periodic cells, with no surface, which were chosen from 12 for a low energy and a wide gap. First the learned potential PET-MAD-S 1.6 quenched them from the melt at about 70 K/ps, with springs to keep hot anions from pairing. r²SCAN then aged each by keeping whichever of over 100 local disturbances lowered it, and r²SCAN+rVV10 relaxed it to zero stress. Plain r²SCAN then relaxed its atoms once more. Each site is a random Hf atom of a cell. The film only relaxes about the defect, and isn't melted or annealed with it, so an impurity that was there during growth may be bonded otherwise. Our plane-wave PAW DFT code relaxed each charge at fixed volume and spin, first in r²SCAN (500 eV) from distorted starts and from the neighbouring charges' structures, and then in HSE06 (450 eV) from the best of those, at Γ. Spin–orbit coupling and zero-point motion are left out. Charged cells have Kumagai and Oba's correction, and vertical levels that of Gake et al., both in our own code, with the film's dielectric constants from perturbation theory in r²SCAN, at Γ in one to three of its cells.", "known_error": "In our tests, mostly on vacancies, H and main-group guests in oxides and nitrides, a site's thermodynamic level in HSE06 moved by 0.05 eV in VASP at the same structures (root mean square), by 0.2 in a cell four times as large, and by 0.2 with 60% more starts, which moved a mean of six sites by 0.1. Most hardly moved, and a few by 1 eV or more. Those starts moved HSE06's vertical levels by 0.4 eV, and formation energies in both HSE06 and r²SCAN by 0.2, apart from two sites in Si₃N₄. Where we compared them, HSE06's gaps of such cells lay from about 1.5 eV under measured ones (SiO₂ and AlN) to about 1 over (Nb₂O₅), so whether a level near an edge is in a real film's gap isn't settled.", "check_against_measurements": "In HSE06, eleven vertical levels in amorphous oxides were 0.9 eV from measured absorption, photoemission and detrapping energies (root mean square), which misses our bar of 0.6, though an absorption also has the attraction that these leave out. The error in a change was 1.2 eV, against 2.1 for predicting none. HSE06's thermodynamic levels in two silicate glasses failed against redox potentials in melts: under 80% of pairs were in order, and changes were worse than predicting none. A melt compensates each charge and these cells don't, and the errors follow the defect's charge, by about 1 eV for each unit.", "definitions": "A level is the Fermi level at which two relaxed charges are equal in energy, whatever barrier lies between them. A vertical level keeps the atoms of its first charge, and has no attraction between electron and hole. Each method's edges are its own highest filled and lowest empty levels of the same cell with nothing added. They can be tail states, and they and the film's own traps can lie on the miscoordinated atoms that a fast quench leaves. U is the level at which a charge gains an electron less that at which it loses one. It is given only at sites where every carrier is on or beside the defect, and the spin on the Ru changes in both steps with no bond between anions made or broken, so its mean needn't be the difference of the mean levels. A carrier counts as spread if under about half of it lies in a sphere of 15 atoms' volume. So small a cell can't hold a shallow, hydrogen-like state. A state with no unpaired electron is spin-restricted. Each method has its own state of each charge, which is the lowest that it found, except that one with a spread carrier has to be 0.7 eV lower to count, and one with a carrier trapped elsewhere 0.5 eV. Charges that weren't tried can be lower, as the film itself can trap further carriers. A bond is any contact within 0.45 Å of the covalent radii's sum that no third atom bridges at over 80°. Formation energies have the Fermi level at the method's own valence edge, and exchange atoms with hcp Ru and hcp Hf. They leave out what the glass itself gained, where undoing the defect shows a gain. If the Ru held all the change, its formal valence would be the charge plus 4. An atom's spin or share is that in its Voronoi cell.", "charges_tried": ["+2", "+1", "0", "−1", "−2"], "site": "3 of 6", "place_angstrom": [2.03, 9.23, 1.51], "bonds_of_the_Hf_that_was_there_in_r2scan": "O at 2.08, O at 2.08, O at 2.10, O at 2.10, O at 2.15, O at 2.17, O at 2.29 Å", "the_host_cells_atoms_by_number_of_bonds_in_r2scan": {"Hf": {"5": 1, "6": 13, "7": 21, "8": 1}, "O": {"2": 1, "3": 49, "4": 21, "5": 1}}, "structure_before_relaxing_made_from_the_r2scan_host": {"lattice_angstrom": [[10.938, -0.028, -0.03], [-0.025, 11.198, -0.152], [-0.032, -0.155, 10.97]], "positions_angstrom": {"Hf1": [6.68, 6.66, 3.52], "Hf2": [5.98, 1.16, 1.39], "Hf3": [10.53, 9.28, 6.73], "Hf4": [8.79, 0.35, 9.76], "Hf5": [5.12, 8.15, 1.07], "Hf6": [5.06, 5.29, 9.14], "Hf7": [10.78, 1.2, 7.3], "Hf8": [0.88, 11.02, 4.26], "Hf9": [2.1, 4.07, 8.31], "Hf10": [7.64, 8.37, 9.2], "Hf11": [6.44, 10.15, 6.79], "Hf12": [2.28, 2.23, 1.56], "Hf13": [10.41, 8.07, 0.11], "Hf14": [1.04, 5.84, 5.53], "Hf15": [5.57, 2.1, 8.78], "Hf16": [10.15, 6.3, 8.27], "Hf17": [4.31, 5.18, 5.21], "Hf18": [4.87, 4.41, 1.29], "Hf19": [6.79, 6.37, 6.71], "Hf20": [10.22, 4.42, 2.96], "Hf21": [9.7, 7.99, 3.35], "Hf22": [2.2, 5.89, 10.92], "Hf23": [1.15, -0.02, 10.28], "Hf24": [4.48, 10.11, 9.85], "Hf25": [7.17, 3.62, 3.73], "Hf26": [3.73, 8.35, 4.34], "Hf27": [1.99, 2.65, 5.27], "Hf28": [8.8, 1.16, 4.87], "Hf29": [8.14, 5.59, 0.51], "Hf30": [3.17, 10.43, 6.83], "Hf31": [6.45, 10.24, 3.34], "Hf32": [9.12, 10.87, 1.59], "Hf33": [5.0, 1.33, 5.14], "Hf34": [8.44, 3.49, 8.12], "Hf35": [10.64, 3.07, 10.77], "O36": [4.13, 3.11, 4.81], "O37": [10.12, 0.3, 3.44], "O38": [2.72, 10.81, 8.86], "O39": [5.93, 8.7, 10.24], "O40": [3.45, 8.84, 10.97], "O41": [2.77, 8.72, 6.07], "O42": [6.44, 3.84, 8.11], "O43": [6.55, 6.6, 8.76], "O44": [6.88, 2.2, 5.1], "O45": [9.47, 10.98, 6.2], "O46": [2.85, 4.48, 1.15], "O47": [9.28, 4.02, 1.08], "O48": [10.67, 6.25, 3.95], "O49": [9.57, 6.83, 1.56], "O50": [7.49, 10.39, 8.51], "O51": [5.23, 0.78, 10.31], "O52": [7.72, 0.53, 11.42], "O53": [2.3, 9.81, 3.5], "O54": [0.19, 7.32, 6.65], "O55": [2.79, 6.46, 4.64], "O56": [10.61, 10.83, 8.56], "O57": [3.47, 7.97, 2.3], "O58": [5.57, 10.28, 1.34], "O59": [8.95, 9.64, -0.3], "O60": [5.37, 0.91, 7.2], "O61": [8.14, 7.46, 4.57], "O62": [7.1, 8.33, 7.02], "O63": [10.7, 9.17, 4.68], "O64": [1.09, 4.36, 10.06], "O65": [9.1, 3.02, 3.86], "O66": [0.47, 6.8, 9.77], "O67": [8.19, 9.33, 2.62], "O68": [4.89, 10.07, 5.2], "O69": [5.29, 7.09, 5.11], "O70": [1.27, 7.32, 1.15], "O71": [0.41, 4.92, 7.39], "O72": [1.51, 1.97, 10.61], "O73": [8.54, 5.43, 7.22], "O74": [4.37, 6.29, 0.14], "O75": [7.69, 0.67, 2.88], "O76": [10.01, 2.09, 9.04], "O77": [4.01, 3.38, 8.98], "O78": [9.32, 4.5, 9.63], "O79": [0.77, 4.07, 4.46], "O80": [5.13, 5.16, 3.13], "O81": [9.46, 8.28, 8.15], "O82": [4.26, 2.41, 1.27], "O83": [7.54, 1.86, 9.11], "O84": [6.68, 6.8, 1.4], "O85": [0.9, 9.48, -0.3], "O86": [7.26, 10.9, 5.1], "O87": [6.61, 5.03, 5.09], "O88": [9.15, 2.34, 6.62], "O89": [2.61, 4.49, 6.27], "O90": [5.66, 8.41, 3.12], "O91": [1.95, 1.58, 3.46], "O92": [3.05, 0.81, 5.67], "O93": [2.23, 11.33, 0.97], "O94": [5.2, 0.71, 3.31], "O95": [0.23, 1.56, 5.35], "O96": [3.02, 5.78, 8.99], "O97": [1.09, 10.68, 6.47], "O98": [4.92, 5.58, 7.08], "O99": [10.31, 0.84, 0.31], "O100": [0.56, 3.38, 1.78], "O101": [10.72, 9.29, 1.93], "O102": [6.3, 4.62, -0.23], "O103": [8.11, 5.24, 2.87], "O104": [4.79, 9.66, 7.92], "O105": [6.48, 3.09, 1.97], "O106": [8.74, 6.89, 10.13], "O107": [1.59, 2.31, 7.4], "Ru108": [2.03, 9.23, 1.51]}}, "gap_in_hse06_ev": 5.76, "gap_in_r2scan_ev": 4.62, "levels": [{"charges": "+2/+1", "above_valence_edge_in_hse06_ev": 1.05, "below_conduction_edge_in_hse06_ev": 4.71, "above_valence_edge_in_r2scan_ev": 0.58}, {"charges": "+1/0", "above_valence_edge_in_hse06_ev": 2.26, "below_conduction_edge_in_hse06_ev": 3.49, "above_valence_edge_in_r2scan_ev": 1.68}, {"charges": "0/−1", "above_valence_edge_in_hse06_ev": 3.05, "below_conduction_edge_in_hse06_ev": 2.7, "above_valence_edge_in_r2scan_ev": 2.4}, {"charges": "−1/−2", "above_valence_edge_in_hse06_ev": 3.59, "below_conduction_edge_in_hse06_ev": 2.17, "above_valence_edge_in_r2scan_ev": 2.8}], "vertical_levels": [{"from_charge": "+2", "to_charge": "+1", "above_valence_edge_in_hse06_ev": 2.0, "below_conduction_edge_in_hse06_ev": 3.76}, {"from_charge": "+1", "to_charge": "+2", "above_valence_edge_in_hse06_ev": 0.18, "below_conduction_edge_in_hse06_ev": 5.58}, {"from_charge": "+1", "to_charge": "0", "above_valence_edge_in_hse06_ev": 3.18, "below_conduction_edge_in_hse06_ev": 2.58}, {"from_charge": "0", "to_charge": "+1", "above_valence_edge_in_hse06_ev": 1.28, "below_conduction_edge_in_hse06_ev": 4.48}, {"from_charge": "0", "to_charge": "−1", "above_valence_edge_in_hse06_ev": 4.01, "below_conduction_edge_in_hse06_ev": 1.75}, {"from_charge": "−1", "to_charge": "0", "above_valence_edge_in_hse06_ev": 1.91, "below_conduction_edge_in_hse06_ev": 3.84}, {"from_charge": "−1", "to_charge": "−2", "above_valence_edge_in_hse06_ev": 4.58, "below_conduction_edge_in_hse06_ev": 1.18}, {"from_charge": "−2", "to_charge": "−1", "above_valence_edge_in_hse06_ev": 2.59, "below_conduction_edge_in_hse06_ev": 3.17}], "u_by_charge_in_hse06_ev": {"+1": 1.21, "0": 0.79, "−1": 0.53}, "states_in_hse06": [{"charge": "+2", "unpaired_electrons": 2, "carriers": "on or beside the defect", "lowest_of_the_charges_tried_at_fermi_levels": "below 1.05 eV", "formation_energy_in_r2scan_ev": 7.09, "correction_included_in_hse06_ev": 0.25, "bonds_of_the_added_Ru": "O at 1.76, O at 1.83, O at 1.89, O at 1.93, O at 1.94, O at 1.98 Å", "atoms_with_most_spin": [{"atom": "Ru108", "spin": 1.31}, {"atom": "O53", "spin": 0.24, "from_the_added_atom_angstrom": 1.8, "bonds": "Ru at 1.76, Hf at 2.06 Å"}, {"atom": "O57", "spin": 0.14, "from_the_added_atom_angstrom": 1.9, "bonds": "Ru at 1.89, Hf at 2.06, Hf at 2.20 Å"}], "other_minima": [{"uncorrected_energy_over_this_in_hse06_ev": 0.08, "unpaired_electrons": 2}, {"uncorrected_energy_over_this_in_hse06_ev": 0.21, "unpaired_electrons": 2}, {"uncorrected_energy_over_this_in_hse06_ev": 0.5, "unpaired_electrons": 0}, {"uncorrected_energy_over_this_in_hse06_ev": 0.8, "unpaired_electrons": 4}], "unpaired_electrons_tried_in_either_method": [0, 2, 4], "starts": {"HSE06": 5, "r²SCAN": 19}, "largest_force_ev_per_angstrom": 0.013, "relaxed_positions_of_atoms_that_moved_over_0.15_angstrom": {"Hf3": [10.42, 9.28, 6.83], "Hf8": [0.78, 10.78, 4.34], "Hf12": [2.35, 2.76, 1.54], "Hf13": [10.31, 8.06, 0.23], "Hf19": [6.92, 6.4, 6.64], "Hf22": [2.31, 6.02, 10.77], "Hf24": [4.21, 10.11, 9.79], "Hf30": [3.08, 10.53, 6.66], "O38": [2.56, 10.87, 8.69], "O39": [5.82, 8.78, 10.17], "O40": [3.36, 8.43, 10.78], "O41": [2.41, 9.39, 5.08], "O46": [2.94, 4.71, 1.2], "O49": [9.78, 6.59, 1.6], "O53": [1.67, 10.29, 2.55], "O54": [0.31, 7.41, 6.78], "O55": [2.81, 6.57, 4.77], "O57": [3.47, 8.49, 2.3], "O61": [8.07, 7.34, 4.73], "O63": [10.59, 9.09, 4.75], "O64": [1.24, 4.35, 10.05], "O67": [8.02, 9.26, 2.79], "O70": [1.44, 7.6, 1.17], "O72": [1.45, 1.9, 10.86], "O80": [5.06, 5.32, 3.1], "O82": [4.3, 2.54, 1.07], "O85": [0.8, 9.57, -0.15], "O86": [7.13, 10.99, 5.17], "O91": [2.15, 1.97, 3.3], "O93": [2.8, 10.89, 0.34], "O95": [0.36, 1.43, 5.28], "O99": [10.26, 0.69, 0.35], "O100": [0.6, 3.8, 1.69], "O101": [10.31, 9.13, 1.95], "O104": [4.58, 9.64, 7.81], "Ru108": [2.17, 9.29, 1.19]}}, {"charge": "+1", "unpaired_electrons": 3, "carriers": "on or beside the defect", "lowest_of_the_charges_tried_at_fermi_levels": "above 1.05 eV and below 2.26 eV", "formation_energy_in_r2scan_ev": 7.67, "correction_included_in_hse06_ev": 0.03, "bonds_of_the_added_Ru": "O at 1.83, O at 1.90, O at 1.93, O at 1.94, O at 1.98, O at 1.98 Å", "atoms_with_most_spin": [{"atom": "Ru108", "spin": 2.01}, {"atom": "O53", "spin": 0.32, "from_the_added_atom_angstrom": 1.8, "bonds": "Ru at 1.83, Hf at 1.97 Å"}, {"atom": "O70", "spin": 0.14, "from_the_added_atom_angstrom": 1.9, "bonds": "Ru at 1.93, Hf at 2.10, Hf at 2.25 Å"}, {"atom": "O93", "spin": 0.12, "from_the_added_atom_angstrom": 2.0, "bonds": "Ru at 1.98, Hf at 2.15, Hf at 2.16 Å"}], "other_minima": [{"uncorrected_energy_over_this_in_hse06_ev": 0.31, "unpaired_electrons": 1}], "unpaired_electrons_tried_in_either_method": [1, 3], "starts": {"HSE06": 2, "r²SCAN": 14}, "largest_force_ev_per_angstrom": 0.011, "relaxed_positions_of_atoms_that_moved_over_0.15_angstrom": {"Hf8": [0.77, 10.74, 4.3], "Hf12": [2.36, 2.76, 1.54], "Hf13": [10.36, 8.03, 0.26], "Hf21": [9.58, 7.92, 3.44], "Hf22": [2.31, 6.07, 10.82], "Hf24": [4.18, 10.11, 9.81], "Hf30": [3.07, 10.51, 6.67], "O38": [2.56, 10.86, 8.7], "O39": [5.82, 8.79, 10.18], "O40": [3.34, 8.37, 10.72], "O41": [2.4, 9.34, 5.14], "O46": [2.95, 4.7, 1.21], "O47": [9.2, 3.89, 1.06], "O49": [9.75, 6.56, 1.62], "O53": [1.61, 10.23, 2.6], "O54": [0.32, 7.41, 6.79], "O57": [3.51, 8.45, 2.27], "O61": [8.06, 7.32, 4.75], "O63": [10.57, 9.08, 4.76], "O67": [8.02, 9.26, 2.81], "O70": [1.4, 7.51, 1.23], "O72": [1.45, 1.92, 10.84], "O82": [4.31, 2.53, 1.05], "O85": [0.79, 9.57, -0.14], "O86": [7.12, 10.98, 5.18], "O91": [2.19, 2.01, 3.31], "O93": [2.84, 10.95, 0.34], "O95": [0.37, 1.42, 5.27], "O100": [0.59, 3.78, 1.7], "O101": [10.28, 9.12, 1.96], "O104": [4.57, 9.65, 7.82], "Ru108": [2.2, 9.26, 1.16]}}, {"charge": "0", "unpaired_electrons": 2, "carriers": "on or beside the defect", "lowest_of_the_charges_tried_at_fermi_levels": "above 2.26 eV and below 3.05 eV", "formation_energy_in_r2scan_ev": 9.34, "bonds_of_the_added_Ru": "O at 1.92, O at 1.97, O at 1.98, O at 1.99, O at 2.09, O at 2.15 Å", "atoms_with_most_spin": [{"atom": "Ru108", "spin": 1.52}, {"atom": "O57", "spin": 0.1, "from_the_added_atom_angstrom": 1.9, "bonds": "Ru at 1.92, Hf at 2.08, Hf at 2.12 Å"}], "other_minima": [{"uncorrected_energy_over_this_in_hse06_ev": 0.08, "unpaired_electrons": 2}, {"uncorrected_energy_over_this_in_hse06_ev": 0.08, "unpaired_electrons": 0}, {"uncorrected_energy_over_this_in_hse06_ev": 0.81, "unpaired_electrons": 4}], "unpaired_electrons_tried_in_either_method": [0, 2, 4], "starts": {"HSE06": 5, "r²SCAN": 19}, "largest_force_ev_per_angstrom": 0.033, "relaxed_positions_of_atoms_that_moved_over_0.15_angstrom": {"Hf12": [2.33, 2.63, 1.63], "Hf13": [10.41, 8.02, 0.26], "Hf22": [2.31, 6.02, 10.87], "Hf24": [4.23, 10.13, 9.95], "O38": [2.59, 10.81, 8.78], "O40": [3.35, 8.36, 10.74], "O46": [2.94, 4.61, 1.24], "O49": [9.68, 6.64, 1.64], "O53": [2.19, 9.74, 3.32], "O61": [8.08, 7.37, 4.72], "O67": [8.06, 9.25, 2.74], "O72": [1.49, 1.91, 10.89], "O74": [4.5, 6.2, 0.1], "O85": [0.85, 9.54, -0.07], "O91": [1.96, 1.69, 3.35], "O93": [2.84, 10.95, 0.48], "O100": [0.59, 3.7, 1.75], "O101": [10.43, 9.19, 1.99], "O104": [4.71, 9.79, 7.96], "Ru108": [2.26, 9.11, 1.27]}}, {"charge": "−1", "unpaired_electrons": 1, "carriers": "on or beside the defect", "lowest_of_the_charges_tried_at_fermi_levels": "above 3.05 eV and below 3.59 eV", "formation_energy_in_r2scan_ev": 11.75, "correction_included_in_hse06_ev": 0.17, "bonds_of_the_added_Ru": "O at 1.98, O at 1.98, O at 2.00, O at 2.01, O at 2.12, O at 2.18 Å", "atoms_with_most_spin": [{"atom": "Ru108", "spin": 0.8}], "other_minima": [{"uncorrected_energy_over_this_in_hse06_ev": 0.31, "unpaired_electrons": 3}, {"uncorrected_energy_over_this_in_hse06_ev": 0.86, "unpaired_electrons": 5}], "unpaired_electrons_tried_in_either_method": [1, 3, 5], "starts": {"HSE06": 3, "r²SCAN": 18}, "largest_force_ev_per_angstrom": 0.016, "relaxed_positions_of_atoms_that_moved_over_0.15_angstrom": {"Hf5": [5.0, 8.23, 1.1], "Hf8": [1.07, 11.07, 3.44], "Hf12": [2.29, 2.4, 1.55], "Hf30": [3.02, 10.31, 6.73], "O37": [10.06, 0.4, 3.32], "O40": [3.43, 8.99, 11.01], "O41": [2.98, 8.43, 6.32], "O53": [2.45, 10.07, 4.44], "O56": [10.56, 10.94, 8.75], "O57": [3.31, 8.4, 2.42], "O60": [5.74, 1.02, 7.18], "O88": [9.29, 2.32, 6.54], "O91": [2.14, 1.69, 3.45], "O92": [3.29, 1.01, 6.04], "O93": [1.79, 11.31, 1.35], "O95": [0.49, 1.17, 5.29], "O97": [1.05, 10.46, 6.9], "O104": [4.77, 9.86, 7.85], "Ru108": [1.87, 9.19, 1.27]}}, {"charge": "−2", "unpaired_electrons": 0, "carriers": "on or beside the defect", "lowest_of_the_charges_tried_at_fermi_levels": "above 3.59 eV", "formation_energy_in_r2scan_ev": 14.54, "correction_included_in_hse06_ev": 0.5, "bonds_of_the_added_Ru": "O at 2.01, O at 2.03, O at 2.05, O at 2.09, O at 2.17, O at 2.20 Å", "other_minima": [{"uncorrected_energy_over_this_in_hse06_ev": 0.55, "unpaired_electrons": 2}, {"uncorrected_energy_over_this_in_hse06_ev": 0.85, "unpaired_electrons": 4}], "unpaired_electrons_tried_in_either_method": [0, 2, 4], "starts": {"HSE06": 3, "r²SCAN": 16}, "largest_force_ev_per_angstrom": 0.018, "relaxed_positions_of_atoms_that_moved_over_0.15_angstrom": {"Hf5": [4.98, 8.23, 1.12], "Hf8": [1.12, 10.86, 3.24], "Hf27": [1.92, 2.49, 5.31], "Hf30": [3.03, 10.33, 6.71], "O36": [4.29, 3.16, 4.73], "O37": [10.13, 0.37, 3.29], "O41": [2.96, 8.45, 6.31], "O53": [2.48, 10.09, 4.44], "O56": [10.55, 10.96, 8.75], "O57": [3.34, 8.38, 2.44], "O60": [5.72, 1.03, 7.17], "O85": [0.7, 9.51, -0.41], "O92": [3.27, 1.04, 6.02], "O93": [1.87, 11.36, 1.25], "O95": [0.3, 1.32, 5.34], "O97": [1.06, 10.52, 6.88], "O99": [10.22, 0.96, 0.34], "O104": [4.78, 9.86, 7.85], "Ru108": [1.83, 9.16, 1.22]}}]}